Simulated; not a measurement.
{"formula": "CuCr3O8", "space_group": "C2/m", "property": "phonon spectrum", "method": {"name": "harmonic phonons by finite displacements in r²SCAN+U", "program": "The DFT code for the forces and phonopy 4.13 for the interpolation, with our own scripts for the force constants and sums", "known_error": "In our tests of r²SCAN on magnetic insulators, mostly with a U, the highest optical frequency at Γ, without any longitudinal shift, was typically 1% from the measured one and at worst 35% (17 crystals), and the entropy, which lacks the spins' part, up to 22% too low (4)."}, "notes": ["The force constants are from frozen waves at 6 distinct wavevectors, on a superlattice that is at least 9 Å across.", "The LO–TO splitting is from Born charges and ε∞ found by perturbation theory with PBEsol+U, on the crystal as relaxed in PBEsol+U, with a U of 2.8 eV on Cr, so the longitudinal modes and the highest frequency are less sure than the rest.", "The optical frequencies at Γ are without the shift of the longitudinal modes.", "The sums over the modes are given whether or not the crystal survives to each temperature, and leave out anharmonicity, thermal expansion and the spins' part.", "On a superlattice under 10 Å across the displacements at 0 K may be off by 5% or more.", "An instability between the calculated wavevectors could be missed, as could a weak one to a uniform strain.", "The Debye temperature is that of a Debye spectrum with the same mean frequency, and can lie far from the usual one, which rests on the sound waves.", "The dispersion's lines are in the reciprocal axes of the conventional cell, and run from Γ up to the wave that doubles the primitive cell. A point with * is interpolated, which is least sure for the lowest branches, and can make a real mode imaginary. At ζ = 0 the longitudinal modes have their shift for that direction. On a superlattice under 10 Å across, a low mode with * can be off by half or more, as one was in our test of HfVGe. Here the interpolation may well make the lowest modes too soft.", "Wavevectors q are in the reciprocal axes of the conventional cell.", "The remaining notes are on the crystal's structure and ground state.", "r²SCAN binds monovalent Cu in oxides too weakly against divalent Cu and the metal, by about 0.1 eV for each Cu atom in our test against measurement. So it makes Cu₂O unstable against CuO and Cu, though the real one is stable.", "In our tests on oxides, the gap in r²SCAN with a U missed measured ones by 0.5 eV on average, and was about as often too wide as too narrow.", "r²SCAN+U can choose the wrong magnetic order, or give one to a crystal that really has none."], "caution": "Some of these results are doubtful; see the notes after them.", "structure": {"cell": {"a": 8.155, "b": 5.496, "c": 6.291, "beta": 92.81}, "sites": [["Cu", "2a", 0, 0, 0], ["Cr", "2c", 0, 0, 0.5], ["Cr", "4i", 0.3535, 0, 0.2625], ["O", "4i", 0.2377, 0, 0.0469], ["O", "4i", 0.2351, 0, 0.4656], ["O", "8j", 0.0294, 0.2446, 0.7308]], "relaxed_in": "r²SCAN+U (U = 1 eV on Cr)", "starting_structure": "a calculated one from the Alexandria database"}, "values": {"has_imaginary_modes": false, "highest_frequency_cm-1": 971, "optical_frequencies_at_gamma_cm-1": [100, 125, 149, 155, 162, 179, 209, 210, 247, 254, 268, 279, 298, 345, 364, 369, 369, 399, 399, 404, 414, 417, 427, 448, 462, 746, 757, 765, 801, 841, 906, 939, 949], "highest_longitudinal_frequency_at_gamma_cm-1": 958, "frequencies_at_zone_boundary_cm-1": {"q = (0, 0, 1/2)": [55, 62, 83, 106, 113, 126, 155, 163, 188, 203, 245, 249, 250, 251, 279, 300, 338, 348, 375, 391, 392, 394, 411, 412, 417, 442, 448, 474, 743, 774, 778, 803, 889, 891, 952, 959], "q = (1/2, 1/2, 0)": [84, 99, 104, 130, 151, 158, 164, 182, 213, 214, 238, 251, 253, 264, 272, 276, 296, 331, 349, 372, 377, 399, 413, 429, 430, 443, 446, 468, 724, 760, 793, 845, 846, 927, 936, 954], "q = (1, 0, 1/2)": [89, 97, 120, 130, 143, 144, 161, 168, 195, 211, 224, 226, 239, 259, 266, 301, 326, 332, 336, 380, 381, 387, 416, 423, 425, 442, 466, 473, 752, 773, 781, 793, 868, 914, 933, 971], "q = (1, 0, 0)": [91, 93, 97, 129, 143, 151, 165, 191, 199, 204, 222, 223, 240, 254, 259, 279, 320, 322, 362, 379, 386, 387, 392, 430, 437, 439, 467, 478, 757, 769, 777, 794, 867, 917, 933, 967], "q = (1/2, 1/2, 1/2)": [94, 112, 113, 123, 125, 154, 159, 199, 210, 225, 234, 244, 251, 261, 280, 294, 307, 328, 360, 361, 372, 397, 420, 427, 428, 434, 451, 464, 738, 750, 793, 831, 860, 919, 941, 959]}, "dispersion_cm-1": {"(ζ, 0, 0)": {"ζ = 0": [0, 0, 0, 100, 125, 149, 155, 163, 179, 209, 210, 247, 256, 268, 280, 298, 345, 364, 369, 370, 399, 399, 404, 414, 417, 427, 448, 478, 757, 765, 770, 801, 858, 906, 948, 949], "ζ = 1/2*": [59, 66, 93, 103, 131, 147, 162, 164, 198, 208, 216, 240, 242, 253, 256, 311, 333, 351, 361, 375, 386, 392, 395, 417, 430, 440, 458, 477, 763, 772, 773, 789, 855, 919, 936, 961], "ζ = 1": [91, 93, 97, 129, 143, 151, 165, 191, 199, 204, 222, 223, 240, 254, 259, 279, 320, 322, 362, 379, 386, 387, 392, 430, 437, 439, 467, 478, 757, 769, 777, 794, 867, 917, 933, 967]}, "(0, ζ, 0)": {"ζ = 0": [0, 0, 0, 103, 125, 149, 155, 162, 179, 210, 210, 247, 254, 268, 279, 314, 345, 364, 369, 369, 399, 399, 404, 414, 427, 437, 448, 462, 746, 765, 801, 841, 848, 906, 939, 949], "ζ = 1/2*": [88, 95, 101, 135, 142, 156, 176, 188, 199, 206, 239, 249, 255, 260, 284, 293, 297, 308, 367, 368, 377, 380, 419, 430, 432, 433, 459, 459, 733, 757, 793, 847, 853, 925, 937, 952], "ζ = 1": [91, 93, 97, 129, 143, 151, 165, 191, 199, 204, 222, 223, 240, 254, 259, 279, 320, 322, 362, 379, 386, 387, 392, 430, 437, 439, 467, 478, 757, 769, 777, 794, 867, 917, 933, 967]}, "(0, 0, ζ)": {"ζ = 0": [0, 0, 0, 100, 125, 151, 155, 162, 179, 209, 210, 247, 260, 268, 282, 298, 345, 364, 369, 373, 399, 400, 404, 414, 417, 442, 448, 468, 757, 765, 766, 801, 863, 906, 949, 956], "ζ = 1/4*": [33, 39, 65, 93, 129, 143, 152, 161, 177, 211, 225, 248, 257, 258, 282, 300, 341, 354, 370, 384, 398, 398, 404, 416, 416, 442, 448, 471, 748, 771, 773, 801, 872, 902, 951, 957], "ζ = 1/2": [55, 62, 83, 106, 113, 126, 155, 163, 188, 203, 245, 249, 250, 251, 279, 300, 338, 348, 375, 391, 392, 394, 411, 412, 417, 442, 448, 474, 743, 774, 778, 803, 889, 891, 952, 959]}}, "density_of_states": {"bin_width_cm-1": 50, "percent_of_modes": [0, 6, 9, 9, 11, 8, 6, 11, 12, 5, 0, 0, 0, 0, 2, 6, 2, 3, 5, 3]}, "mean_frequency_cm-1": 404, "mean_frequency_by_element_cm-1": {"Cu": 142, "Cr": 384, "O": 444}, "debye_temperature_of_the_mean_frequency_K": 775, "widest_gap_cm-1": 245, "branch_groups": [{"branches": 28, "range_cm-1": [0, 479], "kinetic_energy_percent": {"O": 64, "Cr": 25, "Cu": 11}}, {"branches": 8, "range_cm-1": [724, 971], "kinetic_energy_percent": {"O": 76, "Cr": 24}}], "zero_point_energy_meV_per_atom": 75.1, "vibrational_free_energy_meV_per_atom": {"50 K": 75, "100 K": 74, "200 K": 65, "298 K": 50, "600 K": -31, "1000 K": -193}, "vibrational_entropy_J_per_K_mol_atoms": {"50 K": 1.0, "100 K": 4.2, "200 K": 11.7, "298 K": 18.2, "600 K": 32.6, "1000 K": 44.6}, "isochoric_heat_capacity_J_per_K_mol_atoms": {"50 K": 2.5, "100 K": 7.4, "200 K": 14.3, "298 K": 18.1, "600 K": 22.6, "1000 K": 24.0}, "isochoric_specific_heat_at_298_K_J_per_g_K": 0.624, "mean_on_site_force_constant_N_per_m": {"Cu": 97, "Cr": 679, "O": 247}, "rms_displacement_along_one_axis_at_298_K_Å": null, "rms_displacement_along_one_axis_at_0_K_Å": {"Cu": 0.048, "Cr": 0.038, "O": 0.059}, "rms_displacement_by_axis_at_298_K_Å": null}, "ground_state": {"method": "r²SCAN+U", "program": "dft", "energy_above_hull_meV_per_atom": 41, "magnetic_order": "ferromagnetic"}, "notes_on_the_results": {"notes": ["The zone's boundary is listed only where a wave doubles the cell. The softest mode there has 55% of its kinetic energy on Cr and 45% on O, and moves the atoms mostly along b.", "In the interpolation, a few waves near zero frequency give 18% of the atoms' mass-weighted mean square displacement when warm. So the displacements at 298 K are unsettled and may be far off, and those at 0 K and the sums at 50 to 200 K are less sure than the rest.", "The forces are those of its calculated ferromagnetic order at 0 K."]}, "run_times": {"this_property": ["r²SCAN+U single point, 101 runs (spin-polarised): from 21 s (12 atoms, 384 k-points) to 2.1 min (24 atoms, 192 k-points) on 16 vCPUs (AMD EPYC), summing to 2.3 h.", "PBEsol+U single point, 9 runs (12 atoms, spin-polarised): from 6 s to 22 s (both of those: 75 k-points) on 4 vCPUs (AMD EPYC), summing to 1.8 min.", "PBEsol+U single point (12 atoms, 360 k-points, spin-polarised): 14 s on 16 vCPUs (AMD EPYC).", "PBEsol+U search for the lowest filling of the orbitals, 2 runs (12 atoms, 18 k-points, spin-polarised, light settings): 4 to 45 s each on 4 vCPUs (AMD EPYC).", "PBEsol+U relaxation (12 atoms, 144 k-points, spin-polarised, 6 steps): 13 s on 16 vCPUs (AMD EPYC).", "PBEsol+U single point with band energies, 3 runs (12 atoms, 288 k-points, spin-polarised): from 10 s (bands at 41 k-points) to 21 s (bands at 271 k-points) on 16 vCPUs (AMD EPYC), summing to 42 s.", "PBEsol+U DFPT permittivity and Born charges with their ground state (12 atoms, 288 k-points, further k-points of its own for the field's response, spin-polarised): 67 s on 16 vCPUs (AMD EPYC).", "phonopy, phonon spectrum and thermal properties from given force constants (12 atoms): 4 s on 4 vCPUs (AMD EPYC).", "phonopy, phonon density of states from given force constants (12 atoms): 2 s on 4 vCPUs (AMD EPYC).", "phonopy, phonon dispersion from given force constants (12 atoms): 2 s on 4 vCPUs (AMD EPYC).", "Together these used 37 vCPU-hours."]}}